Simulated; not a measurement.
{"formula": "BaZn(CO3)2", "space_group": "R-3", "property": "Seebeck coefficient against doping and temperature", "of": {"carriers": "electrons"}, "method": {"name": "Boltzmann equation at a constant relaxation time, on r²SCAN's bands with spin–orbit coupling", "program": "The DFT code and BoltzTraP2 26.3.1", "known_error": "In our only tests with gaps over 1 eV in r²SCAN, on three oxides and TiCoSb, whose gaps reach 2.2 eV, it fell short of all 14 measured coefficients, typically by a third."}, "notes": ["BoltzTraP2 interpolated the bands from 135 k-points that symmetry leaves distinct, and misses further points near the edges by about 1 meV.", "Each mass is that of one parabolic band with as many electrons and the same conductivity or Seebeck coefficient.", "The values without an axis are for grains of all orientations side by side.", "While one sign of carrier conducts, the coefficient depends on how the relaxation time changes with energy, and not on its length. The second set of values has scattering in proportion to the density of states, which in doped crystals missed measurements by more, nearly always falling short, and sometimes had the wrong sign.", "The highest power factor is sought among the dopings of 10¹⁷ to 10²¹ per cm³ that give the coefficient the carriers' own sign, and leave the Fermi level within 0.5 eV of the gap.", "Doping only moves the Fermi level in the static crystal's bands, which is crude at 10²¹ per cm³. Phonon drag and polarons are left out, and whether the crystal can be so doped or so heated isn't calculated.", "The remaining notes are on the crystal's structure and ground state.", "The gap in r²SCAN is typically 20 to 30% too narrow, by our tests."], "structure": {"cell": {"a": 5.015, "c": 17.078}, "sites": [["Ba", "3a", 0, 0, 0], ["Zn", "3b", 0, 0, 0.5], ["C", "6c", 0, 0, 0.2378], ["O", "18f", 0.0442, 0.4673, 0.9069]], "relaxed_in": "r²SCAN", "starting_structure": "a calculated one, made by putting other elements into a structure from the Materials Project or the Crystallography Open Database and relaxing it with the learned potential PET-OMat"}, "values": {"net_doping_per_cm3": [1e+18, 1e+19, 1e+20, 1e+21], "seebeck_coefficient_microvolt_per_K": {"300 K": [-471, -276, -108, -28], "600 K": [-562, -365, -179, -54], "900 K": [-616, -419, -227, -78]}, "seebeck_coefficient_with_scattering_by_density_of_states_microvolt_per_K": {"300 K": [-420, -229, -75, -10], "600 K": [-511, -315, -135, -27], "900 K": [-563, -366, -177, -44]}, "seebeck_coefficient_by_axis_microvolt_per_K": {"a": {"300 K": [-471, -276, -108, -31], "600 K": [-563, -366, -180, -58], "900 K": [-619, -422, -230, -82]}, "c": {"300 K": [-468, -274, -105, -10], "600 K": [-555, -358, -170, -24], "900 K": [-601, -403, -209, -41]}}, "conductivity_over_relaxation_time_1e18_per_ohm_m_s": {"300 K": [0.036, 0.36, 3.5, 30], "600 K": [0.035, 0.35, 3.4, 30], "900 K": [0.034, 0.34, 3.3, 29]}, "conductivity_over_relaxation_time_by_axis_1e18_per_ohm_m_s": {"a": {"300 K": [0.045, 0.45, 4.4, 40], "600 K": [0.044, 0.44, 4.3, 40], "900 K": [0.043, 0.43, 4.2, 39]}, "c": {"300 K": [0.018, 0.18, 1.7, 11], "600 K": [0.017, 0.17, 1.6, 10], "900 K": [0.016, 0.15, 1.5, 9.5]}}, "fermi_level_above_the_conduction_band_bottom_eV": {"300 K": [-0.08, -0.01, 0.09, 0.39], "600 K": [-0.21, -0.09, 0.06, 0.38], "900 K": [-0.36, -0.18, 0.02, 0.37]}, "conductivity_mass_in_electron_masses": {"300 K": [0.79, 0.79, 0.8, 0.93], "600 K": [0.81, 0.81, 0.82, 0.95], "900 K": [0.84, 0.84, 0.85, 0.97]}, "seebeck_mass_in_electron_masses": {"300 K": [0.84, 0.84, 0.85, 0.94], "600 K": [0.85, 0.85, 0.86, 0.91], "900 K": [0.86, 0.86, 0.87, 0.9]}, "highest_power_factor_over_relaxation_time_1e10_W_per_m_K2_s": {"300 K": 4.1, "600 K": 12, "900 K": 21}, "doping_at_that_power_factor_per_cm3": {"300 K": 7e+19, "600 K": 2e+20, "900 K": 4e+20}, "seebeck_coefficient_at_that_power_factor_microvolt_per_K": {"300 K": -129, "600 K": -131, "900 K": -136}, "gap_of_these_bands_eV": 4.54}, "ground_state": {"method": "r²SCAN", "program": "dft", "energy_above_hull_meV_per_atom": 25, "magnetic_order": "none"}, "notes_on_the_results": {"notes": ["The bands have a gap of 4.54 eV, against a gap of 4.54 eV without spin–orbit coupling.", "Within 0.3 eV of their bottom, the conduction bands have minima at the zone-boundary point k = (0, 0, 1.5) (one valley). Here k is in the reciprocal axes of the conventional cell. Valleys with a barrier of under 15 meV between them count as one."]}, "run_times": {"this_property": ["r²SCAN+SOC single point with band energies, 3 runs (10 atoms, 81 k-points): from 4 s (bands at 8 k-points) to 9 s (bands at 107 k-points) on 16 vCPUs (AMD EPYC), summing to 21 s.", "BoltzTraP2, band interpolation and Boltzmann transport (10 atoms, 8 bands, 135 irreducible k-points): 8 s on 4 vCPUs (AMD EPYC).", "BoltzTraP2, band interpolation and search for valleys (10 atoms, 8 bands, 135 irreducible k-points): 3 s on 4 vCPUs (AMD EPYC).", "Together these used 6.3 vCPU-minutes."]}}